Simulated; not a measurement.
{"formula": "KZn3F9", "space_group": "P6/mmm", "property": "relaxed structure and formation energy", "method": {"name": "r²SCAN", "program": "dft", "known_error": "On oxides and halides in our tests, it missed measured formation enthalpies by 0.07 eV per atom and volumes by 1% on average. Its competing phases and elements may have used any of our builds. Put on one zero, their energies agreed within 0.13 meV per atom in nine of ten, but about one magnetic run in fifty ended in another state."}, "notes": ["A learned potential took the relaxation's first steps, and DFT finished it. No distortion of lower symmetry was looked for, except any that an order of spins or orbitals brings, so the crystal may be unstable against one.", "The hull is built from a list of measured and predicted phases of these elements, in the same method. Most of those were relaxed by a learned potential and then loosely by DFT, which in a few left the potential's cell as it was.", "The states at the Fermi level are averaged over about 0.1 eV.", "A label such as F1 counts that element's sites, in the structure's order.", "The formation energy is relative to bcc K, hcp Zn and F₂ molecules.", "Our list of phases has no other structure of this formula, so none was compared."], "caution": "Some of these results are doubtful; see the notes after them.", "structure": {"cell": {"a": 7.334, "c": 3.831}, "sites": [["K", "1a", 0, 0, 0], ["Zn", "3g", 0.5, 0, 0.5], ["F", "3f", 0.5, 0, 0], ["F", "6m", 0.201, 0.402, 0.5]], "relaxed_in": "r²SCAN", "before_relaxation": {"source": "a calculated one from the Alexandria database", "space_group": "P6/mmm", "cell": {"a": 7.475, "c": 3.912}, "sites": [["K", "1a", 0, 0, 0], ["Zn", "3g", 0.5, 0, 0.5], ["F", "3f", 0.5, 0, 0], ["F", "6m", 0.1998, 0.3996, 0.5]]}}, "values": {"formation_energy_eV_per_atom": -2.264, "energy_above_hull_meV_per_atom": 39, "cohesive_energy_eV_per_atom": 3.28, "band_gap_eV": 0.0, "states_at_fermi_level_per_eV_per_atom": 0.36, "unenhanced_sommerfeld_coefficient_mJ_per_K2_per_mol_of_atoms": 0.84, "density_g_per_cm3": 3.78, "volume_Å3_per_atom": 13.73, "magnetic_order": "none", "dimensions_of_bonding": 3, "is_polar": false, "nearest_neighbours_Å": {"Zn–F": 1.92, "K–F": 3.19}, "neighbours": {"K": "12 F at 3.19 Å [6 more F at 3.67 Å]", "Zn": "6 F (2 at 1.92 and 4 at 1.94 Å) [ZnF₆ octahedron, angles 83 to 97°]", "F1": "2 Zn at 1.92 Å (180° apart)", "F2": "2 Zn at 1.94 Å (143° apart) and 2 K at 3.19 Å"}, "shortest_distances_of_other_pairs_Å": {"Zn–Zn": 3.67, "K–K": 3.83}, "lowest_mixture_of_other_formulas": [{"formula": "K3Zn5F15", "space_group": "P4/mbm", "share_of_atoms": 0.59, "formation_energy_eV_per_atom": -2.546, "structure_is_by_analogy": true}, {"formula": "ZnF2", "space_group": "P4_2/mnm", "share_of_atoms": 0.308, "formation_energy_eV_per_atom": -2.591, "structure_is_from": "the Materials Project"}, {"formula": "F2", "space_group": "C2/c", "share_of_atoms": 0.103, "formation_energy_eV_per_atom": -0.048, "structure_is_from": "the Materials Project"}], "energy_above_that_mixture_meV_per_atom": 39}, "notes_on_the_results": {"notes": ["Through its 6 F, Zn shares corners with 6 Zn (Zn–F–Zn 143 to 180°). That count leaves out K.", "The relaxed crystal is itself among the listed phases, one from Alexandria.", "Weak moments appear on a coarse mesh of k-points, but not on the finest.", "By the formula's charges, its anions' p bands have holes, which r²SCAN tends to spread too far. A real crystal would probably trap those, on single anions or between two, and so have a gap."]}, "run_times": {"relaxation_and_ground_state": ["The learned potential PET-MAD, first guess at the structure, which DFT may not use (13 atoms): 10 s on 4 vCPUs (AMD EPYC).", "r²SCAN single point, 9 runs: from 7 s (13 atoms, 128 k-points, light settings) to 28 s (26 atoms, 4×4×4 k-mesh, spin-polarised, light settings) on 4 vCPUs (Intel Xeon), summing to 2.8 min.", "r²SCAN single point, 6 runs (26 atoms, spin-polarised, light settings): from 7 s (4×4×4 k-mesh) to 18 s (64 k-points) on 16 vCPUs, summing to 81 s.", "r²SCAN relaxation, 3 runs (13 atoms, spin-polarised): from 15 s (250 k-points, 5 steps) to 27 s (637 k-points, 4 steps) on 16 vCPUs (Intel Xeon), summing to 63 s.", "r²SCAN single point with band energies (13 atoms, 270 k-points, bands at 128 k-points): 5 s on 16 vCPUs (AMD EPYC).", "Together these used 52 vCPU-minutes."]}}